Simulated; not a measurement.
{"formula": "Ca2GaNbO6", "space_group": "C2/m", "property": "large polarons", "method": {"name": "r²SCAN, by Fröhlich's model and Feynman's solution of it, from the band masses, the Born charges and the vibrations at Γ", "program": "dft", "known_error": "In our tests on six simple semiconductors and halides, the electrons' coupling lay within 20% of the value that follows from measurements in five (listed by Devreese, arXiv:cond-mat/0004497) and was half of it in CuCl (whose measured phonon we took from memory), and holes, edges of d or f bands and compounds of Pb, Bi or Po weren't tested."}, "notes": ["Masses are in electron masses, at the polar phonons' energy from each band edge, and α is the Fröhlich coupling. The model leaves out short-range forces, which can trap a carrier whatever its α.", "Here k is in the reciprocal vectors of the cell that is given.", "The remaining notes are on the crystal's structure and ground state.", "In a wide-gap oxide of Ti, V, Nb, Ta, Mo or W, the gap in r²SCAN is typically 0 to 15% below the measured edge of absorption, by our tests."], "caution": "Some of these results are doubtful; see the notes after them.", "structure": {"cell": {"a": 9.423, "b": 5.478, "c": 5.475, "beta": 125.27}, "sites": [["Ca", "4i", 0.2511, 0, 0.7659], ["Ga", "2a", 0, 0, 0], ["Nb", "2d", 0, 0.5, 0.5], ["O", "4i", 0.2507, 0, 0.3411], ["O", "8j", 0.0492, 0.2491, 0.7998]], "relaxed_in": "r²SCAN", "starting_structure": "a calculated one from the Alexandria database"}, "values": {"electron_frohlich_coupling": null, "electron_polaron_binding_meV": null, "electron_polaron_mass_m_e": null, "hole_frohlich_coupling": 4.2, "hole_polaron_binding_meV": 335, "hole_polaron_mass_m_e": 7.7, "mean_longitudinal_polar_phonon_meV": 75}, "ground_state": {"method": "r²SCAN", "program": "dft", "energy_above_hull_meV_per_atom": 18, "magnetic_order": "none"}, "notes_on_the_results": {"notes": ["ε∞ is 4.42 and ε₀ is 34.3, and 1/ε∞ − 1/ε₀, as a mean over directions, is 0.196. The longitudinal polar modes that screen most lie between 56 and 97 meV.", "Electrons, at the zone-boundary point k = (1, 0, 0): the conductivity mass is 1.2, and α uses ⟨√m⟩² = 1.0. Summed over the polar modes, α is 2.72, and with a mean phonon of 75 meV the length √(ħ/2mω) is 7.1 Å. The polaron is bound by 210 meV, and its mass is 2.1. None of these numbers for the electrons counts as a value, since in r²SCAN another valley at Γ, or a flat stretch of the band, lies within 0.05 eV of their edge, and the model leaves that out.", "Holes, at the zone-boundary point k = (1, 0, 0): the conductivity mass is 2.0, and α uses ⟨√m⟩² = 2.5. Summed over the polar modes, α is 4.20, and with a mean phonon of 75 meV the length √(ħ/2mω) is 4.5 Å. The polaron is bound by 335 meV, and its mass is 7.7. With the band's anisotropy, the coupling adds to the polaron's mass, to first order, as α = 5.30 would in a round band. By direction and band, the masses run from about 1.3 to 19 or more, so one mass stands for them only roughly. So heavy a carrier, with so short a length, may really be a small polaron, which this model doesn't describe. The band is no ellipsoid, and by a rough estimate its warping could change the polaron's mass by a tenth to a fifth.", "Each band within 0.12 eV of an edge is calculated out to 0.4 Å⁻¹ from it, and interpolated smoothly between the calculated directions. The conductivity mass is from the carriers' mean squared speed in those bands, by Boltzmann's weights. Their kT is set to two fifths of the phonons' energy, so that a parabolic band's current would be carried at that energy.", "For the coupling and the range of masses, a band is taken as a parabola in each direction, which understates α and the polaron's mass where it flattens further out. Where it doesn't reach the phonons' energy, the parabola is fitted where it comes nearest to that, and is rough. In the coupling, a split-off band counts by its Boltzmann factor at 300 K, or is left out if it's over 0.04 eV away and flat in some direction. A polaron's mass is the conductivity mass times the factor that Feynman's whole solution gives for the ellipsoid that best fits its band."]}, "run_times": {"this_property": ["r²SCAN DFPT Γ-point phonons, permittivity and Born charges with their ground state (10 atoms, 72 k-points, further k-points of its own for the field's response): 37 s on 16 vCPUs (AMD EPYC).", "r²SCAN single point with band energies, 6 runs (10 atoms, 72 k-points): from 6 s (bands at 6 k-points) to 11 s (bands at 105 k-points) on 4 vCPUs (AMD EPYC), summing to 48 s.", "r²SCAN single point with band energies, 5 runs (10 atoms, 72 k-points, bands at 17 k-points): 5 to 18 s each on 4 vCPUs (Intel Xeon), summing to 44 s.", "Together these used 16 vCPU-minutes."]}}